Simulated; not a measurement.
{"formula": "MnFe4Ni15", "space_group": "P4/mmm", "property": "magnetocrystalline anisotropy and orbital moments", "method": {"name": "r²SCAN with spin–orbit coupling, in the projected form, by second variation, summed by tetrahedra", "program": "dft", "known_error": "On 20 ferromagnetic metals in our tests, given their measured structures and orders, it had the measured easy direction for 16 and the anisotropy constant within a factor of two for 10, but another order can reverse its sign. r²SCAN has no unique form for spins that can tilt. On 60 random magnets with small cells, in the DFT code but with smearing, older PAW data and coarser k-meshes, the spin–orbit part in its multicollinear form, which we trust less, differed from the projected form's by a median of 21%, and had the other sign for 6. In the projected form, second variation came within 10% of self-consistent runs for 56 of the 58 of those that had both."}, "notes": ["The anisotropy is for 0 K, and includes the dipolar energy. We haven't tested the orbital moments against measurements.", "An element's sites are numbered as they come in the structure.", "The remaining notes are on the crystal's structure and ground state.", "r²SCAN can give a metal moments that are too large, or that the real one lacks, and can choose the wrong order."], "caution": "Some of these results are doubtful; see the notes after them.", "structure": {"cell": {"a": 3.521, "c": 17.6}, "sites": [["Mn", "1a", 0, 0, 0], ["Fe", "2g", 0, 0, 0.2004], ["Fe", "2g", 0, 0, 0.4003], ["Ni", "1c", 0.5, 0.5, 0], ["Ni", "2e", 0, 0.5, 0.5], ["Ni", "2h", 0.5, 0.5, 0.2018], ["Ni", "2h", 0.5, 0.5, 0.4005], ["Ni", "4i", 0, 0.5, 0.1027], ["Ni", "4i", 0, 0.5, 0.3009]], "relaxed_in": "r²SCAN", "starting_structure": "a calculated one from the Alexandria database"}, "values": {"anisotropy_constant_MJ_per_m3": -0.023, "anisotropy_energy_meV_per_magnetic_atom": -0.0016, "easy_plane_at_right_angles_to": "c", "direction_is_clear_of_the_k_point_error": false, "spin_magnetisation_T": 1.44, "orbital_moments_μB": {"spins along c": {"Mn": 0.013, "Fe1": 0.052, "Fe2": 0.052, "Ni1": 0.037, "Ni2": 0.044, "Ni3": 0.043, "Ni4": 0.045, "Ni5": 0.042, "Ni6": 0.044}, "spins along a": {"Mn": 0.014, "Fe1": 0.05, "Fe2": 0.052, "Ni1": 0.041, "Ni2": 0.045, "Ni3": 0.043, "Ni4": 0.044, "Ni5": 0.041, "Ni6": 0.044}}}, "ground_state": {"method": "r²SCAN", "program": "dft", "energy_above_hull_meV_per_atom": 0, "magnetic_order": "ferromagnetic"}, "notes_on_the_results": {"notes": ["Spin–orbit coupling is added to the collinear state by second variation. In r²SCAN the spin moments within atomic spheres are Mn 3.58, Fe1 3.18, Fe2 3.20, Ni1 0.80, Ni2 0.82, Ni3 0.81, Ni4 0.81, Ni5 0.80, Ni6 0.81 μB. The magnetic atoms are taken to be those of Mn, Fe1, Fe2, Ni1, Ni2, Ni3, Ni4, Ni5 and Ni6.", "The spins come out lying in the plane at right angles to c. Along c they cost 0.0016 meV per magnetic atom more, so K = −0.0234 MJ/m³, to within about 0.0199 from the k-points and how they are summed. K is too near its error, so which direction is easier isn't settled.", "In meV per magnetic atom, the energy along a less that along c is made of −0.0013 from spin–orbit coupling in second variation with smearing, −0.0002 from removing the smearing and +0.0000 from the dipolar fields between the atoms (without a sample's shape). Half the change in each element's spin–orbit energy is Mn +0.0000, Fe +0.0010, Ni −0.0022. That splits what two elements cause together equally between them, and would add up to the first part if second order were exact.", "Orbital moments are means over a site's atoms, projected on orthogonalised (Löwdin) atomic orbitals, in second variation, and positive where parallel to the atom's spin.", "The anisotropy field 2|K|/M would be 0.041 T, but no field, magnetic hardness or energy product is given as a value, since K's sign isn't settled.", "The dipolar part is summed over the spin density of the run without spin–orbit coupling. It leaves out each atom's field on itself, taking an atom to be all the points that lie nearest to it.", "In its projected form, r²SCAN sees the spin density only along the direction that is being tested, so a tilt of the spins away from that direction has no exchange field.", "The finest k-mesh has 2,904 points. The directions' energies are summed on it by tetrahedra, which have no smearing but converge more slowly with the k-mesh. The density, the spin and orbital moments and the elements' shares have a Gaussian smearing of 0.1 eV. The PAW data and the cutoff, of 561 eV, are the defaults of the DFT code."]}, "run_times": {"this_property": ["r²SCAN single point (20 atoms, 363 k-points, spin-polarised): 42 s on 8 vCPUs (Intel Xeon).", "NumPy and SciPy, dipolar sum over the spin density: 9 s on 8 vCPUs (Intel Xeon).", "r²SCAN single point with force-theorem magnetic anisotropy, continued from the converged state (20 atoms, 363 k-points, 2,904-point k-mesh for the non-self-consistent bands, spin-polarised): 11 min on 8 vCPUs (Intel Xeon).", "Together these used 98 vCPU-minutes."]}}